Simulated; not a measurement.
{"film": "amorphous In–Ga–Mg oxide (In:Ga:Mg = 1:1:1)", "defect": "one added H", "series": "Added H atoms in amorphous In–Ga–Mg oxide (In:Ga:Mg = 1:1:1), from site to site", "method": "Plane-wave PAW DFT in our DFT code, at the one k-point (¼, ¼, ¼) and at the film's own fixed lattice. r²SCAN found the structures, with the middle of a smooth cutoff at 330 eV in the searches and then at 540 eV. HSE06, DD-PBE0 and HISS are single points at those structures, at 510 eV. DD-PBE0 has 1/ε∞ = 0.3 of exact exchange, by the film's calculated ε∞, and HISS is a double range-separated hybrid. An even number of electrons was relaxed without spin, and then tested for a lower magnetic state in r²SCAN, but in the hybrids only at saddles with a narrow gap. \"HSE06, relaxed\" is no single point, but has each structure converged again in HSE06. At each charge DFT relaxed starting structures about the site, and for a full shell that stayed there a learned potential proposed more. The lowest form at the site was taken, which needn't be the lowest in the cell. Where hops were searched, it then settled, step by step, into any lower minimum that it reaches with its electrons kept, either over less than 0.2 eV or, if that minimum is no hop away, by a way no higher than its lowest hop. Values are for the settled form unless they say otherwise. H was searched throughout one sphere, of radius 3.5 Å about an O, so its forms lie at different places. At +1 it's a hydroxyl. At −1 it was searched as H⁻ on metal, and separately as a hydroxyl beside two electrons that metals trap within 4.2 Å of the H, and a level takes the lower of those in each method unless it says otherwise. That second search mostly began by drawing two metals together as the O between them made way, or by making room for a lone pair on any Sn, Sb or Ge. It had no learned potential, hops or settling, so how fast its form arises is unknown, and charge 0 wasn't started from it. A hop moves an O or H by over 1.5 Å to another site, or changes what an H is bonded to. It keeps any trapped electrons at every minimum and saddle on its way, and in r²SCAN has a barrier back of at least 0.15 eV. Its barrier is r²SCAN's highest saddle over the start, with no zero-point energy or correction for images. Where it has several, those within 0.1 eV of that one were tested too, and some lower ones, as where its prefactor is large. Its rate adds the waiting time over any of them that lengthens the wait by a quarter or more in some method. An untested one may still be the slowest. A rate is along that one way, and counts no time in any minimum but the start. A hop's end may fall further. A single hop may be undone, so these aren't the activation energies of diffusion. Climbing-image nudged elastic bands (NEBs) ran towards the likeliest neighbouring minima. A saddle was sought at each hump, and any that converged was relaxed down both sides, until saddles, or NEBs with no hump, joined the two ends, or a few rounds had run. The lowest hops found are given, with each sort of end in turn. Rates are from harmonic transition-state theory with quantum modes and no thermal expansion, times Skodje and Truhlar's tunnelling factor for a parabolic barrier. A prefactor is one saddle's rate divided by exp(−barrier/kT), so it includes the zero-point energy, which the barrier leaves out. Every method's rate has r²SCAN's prefactor, in which any other mode within 15 cm⁻¹ of zero counts as 15. The modes are the whole cell's, at the lower cutoff. Structures and charges are r²SCAN's. A metal counts as bonded to O and to H within 2.65 and 2.45 Å for In, 2.35 and 2.2 Å for Ga and 2.65 and 2.45 Å for Mg. A bond to O is broken or made if it passes that by 0.15 Å on both sides. Coordinates are in Å from the O, the vacant site, the H or the middle of two H.", "film's_making": "The film is modelled by 6 cubic and periodic cells of 154 atoms, with no surface and no hydrogen of their own. They're fully oxidised (In at +3, Ga at +3, Mg at +2), so no cation dopes them, and they have no carriers. A learned potential cooled each from a melt, at 30 K/ps from 1,900 to 700 K, at no pressure. Its cations began mixed at random, and cells so small can't show whether they would separate. r²SCAN relaxed the cells to zero pressure, though a cube keeps a shear stress, mostly of 1 to 2 GPa, and aged them: it put a vacancy (neutral, and +2) or a proton at each O, or a hydride beside each metal atom, relaxed, undid that and relaxed again, and kept forms that were over 0.04 eV lower with no O–O or metal–metal bond. A wider search can still find lower ones. A sputtered or ALD film isn't made so, and its structure may differ.", "known_errors": "A random sample of defects was repeated, across some tens of amorphous oxides of In or Sn with various other cations. At the same structures, 55 r²SCAN barriers differed in VASP by 0.04 eV (root mean square; 5% of their mean). Against the RPA at the same structures, 227 barriers differed by 14% of their mean in r²SCAN, 8% in HSE06, 7% in DD-PBE0 and 18% in HISS (root mean squares). On average r²SCAN's were 7% lower, and HISS's 7% higher. The following tests are of the same methods in amorphous In–Ga–Zn oxides, and not in this film. At 34 sites r²SCAN's search was repeated with twice the effort and another seed. Of their 50 lowest barriers, 37 stayed within 0.05 eV. The rest moved by a median of 24%, and three several-fold, mostly as the defect began in another form. At the full cutoff and with opposite finite differences, 12 hops' r²SCAN prefactors moved by 0.08 of a decade (root mean square; 20%), but the harmonic approximation itself wasn't tested. Converged again in cells eight times as large, in r²SCAN at the lower cutoff, 61 barriers moved by 0.10 eV (root mean square; 12% of their mean), and most where the defect rearranges the film widely. Nine more had saddles whose filled level lay over r²SCAN's conduction edge or within 0.3 eV of it, and at least four of those ionised. Even with their electrons kept at the defect, the nine fell by 25% on average (17% in HSE06 at those structures), and two by over 75%. ", "lab_check": "Nothing that this method gives for defects in this film has been checked against measurements. Against six measured amorphous oxides with Sn or Mg, HSE06's gaps were on average 31% too narrow, and HISS's and DD-PBE0's 12 and 15% off (root mean squares). What follows is of the same method in oxides of In, Ga and Zn alone. We found no measurement of single hops in a film, or of H⁻'s, so only H⁺'s long-range diffusion was tested. For H⁺ in crystalline In₂O₃, HSE06's diffusivity at 450 °C was 6 times the measured one, within our bar of 30 times, but its activation energy was 44% (0.21 eV) too high, which misses our bar of 25%. In amorphous InGaZnO₄, HSE06's diffusivity (a geometric mean of eight cells) was off from four measured ones by a factor of 12 (from the logarithms' root mean square), within the bar of 30, being about 12 times too low at 100 °C and 19 times too high at 400. Its activation energy was 54% (0.44 eV) over the slope through those four, which misses the bar of 25%, and the other methods' were 46 to 68% over. The search was widened after the first comparison, in which HSE06 had a factor of 14 and 61%. The four are from one study, by way of a later paper's figure, of films rich in H whose ratio we took to be 1:1:1, and don't lie on one line: deuterium's slope up to 200 °C is 0.89 eV, and H's from 300 °C is 1.29. In crystalline ZnO, where we set no bar as measured slopes disagree, HSE06's diffusivity at 300 °C was about 85 times two measured ones, which traps may lower. Models of films' anneals and transistors' drift that were built on like calculations have missed their tests against measurements.", "cell": {"atoms": "In22 Ga22 Mg22 O88", "side_Å": 12.43, "film's_density_g/cm³": 5.2}, "site": "cell 1, site 132, an O that was chosen at random, apart from its cell's others", "charges": [{"charge": "+1", "start": {"hydrogen_is": "a hydroxyl", "hydrogen": [{"nearest_O_Å": 0.999, "next_O_Å": 1.72, "between_those_O_Å": 2.67, "nearest_O's_metals": "Ga at 1.92 Å (4 O), In at 2.30 Å (5 O), In at 2.38 Å (5 O)", "Bader_charge_e": 0.63}]}, "search": "15 relaxations at neighbouring places, 32 NEBs and 36 saddles", "hops": [{"hop": "the proton moves to another O", "saddles_on_the_way": 1, "H_moves_Å": [2.21], "film's_change": {"furthest_move": "O by 0.50 Å", "bonds_broken": "1 Ga–O", "bonds_made": "1 In–O"}, "saddle": {"its_unstable_mode_moves_most": "H", "hydrogen": [{"nearest_O_Å": 1.19, "next_O_Å": 1.26, "between_those_O_Å": 2.39, "nearest_O's_metals": "Mg at 2.11 Å (5 O), In at 2.14 Å (5 O), In at 2.30 Å (5 O)", "Bader_charge_e": 0.62}], "atoms_within_3.5_Å_of_the_moving_H_xyz": "H 0.00 0.00 0.00; O -0.85 0.05 0.83; O 0.43 0.03 -1.19; In -1.86 -0.19 -1.22; Mg -0.21 2.02 1.22; O 1.68 1.21 1.18; Ga 2.08 -0.58 -1.84; In 1.04 2.15 -1.85; O -0.44 2.94 -0.59; Mg 0.29 -2.54 1.98; Ga 1.76 0.28 2.73; In -2.72 0.32 1.84; O 1.23 -3.08 0.23; O -2.40 -2.16 -0.92; O 1.88 -1.50 2.45; O -1.82 1.26 -2.63", "imaginary_wavenumber_cm⁻¹": 977}, "end": {"hydrogen_is": "a hydroxyl", "hydrogen": [{"nearest_O_Å": 0.96, "next_O_Å": 2.59, "between_those_O_Å": 2.89, "nearest_O's_metals": "Mg at 2.06 Å (5 O), In at 2.20 Å (5 O), In at 2.25 Å (6 O)", "Bader_charge_e": 0.55}]}, "end_over_the_start_eV": {"r²SCAN": 0.13, "HSE06": 0.1, "DD-PBE0": 0.06, "HISS": -0.02, "HSE06, relaxed": 0.12}, "barrier_eV": {"r²SCAN": 0.51, "HSE06": 0.54, "DD-PBE0": 0.56, "HISS": 0.58, "HSE06, relaxed": 0.55}, "barrier's_range_across_methods": {"eV": 0.08, "percent_of_their_mean": 14}, "zero-point_change_eV": -0.15, "rates": {"100 °C": {"prefactor_THz": 1700.0, "log10_of_the_rate_per_second": {"r²SCAN": 8.4, "HSE06": 7.9, "DD-PBE0": 7.7, "HISS": 7.4, "HSE06, relaxed": 7.8}, "range_in_decades": 1.0, "H's_rate_over_D's": 4.9}, "250 °C": {"prefactor_THz": 450.0, "log10_of_the_rate_per_second": {"r²SCAN": 9.8, "HSE06": 9.4, "DD-PBE0": 9.3, "HISS": 9.0, "HSE06, relaxed": 9.3}, "range_in_decades": 0.7, "H's_rate_over_D's": 3.0}, "400 °C": {"prefactor_THz": 230.0, "log10_of_the_rate_per_second": {"r²SCAN": 10.6, "HSE06": 10.3, "DD-PBE0": 10.2, "HISS": 10.0, "HSE06, relaxed": 10.2}, "range_in_decades": 0.6, "H's_rate_over_D's": 2.3}}}, {"hop": "the proton moves to another O", "saddles_on_the_way": 2, "at_the_highest": "a rearrangement on the way", "H_moves_Å": [3.23], "film's_change": {"furthest_move": "Mg by 0.76 Å", "move_over_0.5_Å": "1 Mg", "bonds_broken": "1 Mg–O", "bonds_made": "1 Mg–O"}, "saddle": {"its_unstable_mode_moves_most": "O", "hydrogen": [{"nearest_O_Å": 0.976, "next_O_Å": 2.07, "between_those_O_Å": 2.72, "nearest_O's_metals": "Ga at 1.93 Å (4 O), Mg at 2.07 Å (4 O), Mg at 2.46 Å (5 O)", "Bader_charge_e": 0.58}], "moving_O's_metals": "Ga at 1.79 Å (4 O), In at 2.04 Å (5 O)", "atoms_within_3.5_Å_of_the_moving_O_xyz": "O 0.00 0.00 0.00; Ga 1.64 0.01 -0.73; In -1.99 0.35 0.30; H 0.75 -2.12 0.34; O 1.43 -1.05 -2.17; O -1.44 0.43 2.43; O 0.93 -2.55 1.20; O 2.25 1.68 -1.23; O -2.24 1.65 -1.35; O 3.05 -0.36 0.41; O 1.26 1.71 2.36; In 0.73 2.98 -0.87; Mg -1.42 -2.88 0.54; Mg 2.31 -1.23 2.00; O -0.24 -3.11 -1.19; O -2.97 -1.56 0.28; Mg -0.66 2.41 2.41; O -0.80 3.36 0.53", "imaginary_wavenumber_cm⁻¹": 122}, "end": {"hydrogen_is": "a hydroxyl", "hydrogen": [{"nearest_O_Å": 0.979, "next_O_Å": 1.88, "between_those_O_Å": 2.64, "nearest_O's_metals": "Ga at 1.96 Å (4 O), Mg at 2.08 Å (4 O), Mg at 2.41 Å (5 O)", "Bader_charge_e": 0.58}]}, "end_over_the_start_eV": {"r²SCAN": 0.27, "HSE06": 0.35, "DD-PBE0": 0.37, "HISS": 0.4, "HSE06, relaxed": 0.37}, "barrier_eV": {"r²SCAN": 0.76, "HSE06": 0.86, "DD-PBE0": 0.89, "HISS": 0.92, "HSE06, relaxed": 0.88}, "barrier's_range_across_methods": {"eV": 0.16, "percent_of_their_mean": 19}, "zero-point_change_eV": -0.06, "rates": {"100 °C": {"prefactor_THz": 280.0, "log10_of_the_rate_per_second": {"r²SCAN": 4.2, "HSE06": 2.9, "DD-PBE0": 2.5, "HISS": 2.0, "HSE06, relaxed": 2.6}, "range_in_decades": 2.2, "H's_rate_over_D's": 0.9}, "250 °C": {"prefactor_THz": 260.0, "log10_of_the_rate_per_second": {"r²SCAN": 7.1, "HSE06": 6.2, "DD-PBE0": 5.9, "HISS": 5.5, "HSE06, relaxed": 6.0}, "range_in_decades": 1.6, "H's_rate_over_D's": 0.9}, "400 °C": {"prefactor_THz": 260.0, "log10_of_the_rate_per_second": {"r²SCAN": 8.7, "HSE06": 8.0, "DD-PBE0": 7.8, "HISS": 7.5, "HSE06, relaxed": 7.8}, "range_in_decades": 1.2, "H's_rate_over_D's": 0.9}}}, {"hop": "the proton moves to another O", "saddles_on_the_way": 1, "H_moves_Å": [2.87], "film's_change": {"furthest_move": "O by 0.53 Å", "move_over_0.5_Å": "1 O"}, "saddle": {"its_unstable_mode_moves_most": "H", "hydrogen": [{"nearest_O_Å": 1.193, "next_O_Å": 1.23, "between_those_O_Å": 2.38, "nearest_O's_metals": "Ga at 1.88 Å (4 O), In at 2.26 Å (5 O), In at 2.36 Å (5 O)", "Bader_charge_e": 0.58}], "atoms_within_3.5_Å_of_the_moving_H_xyz": "H 0.00 0.00 0.00; O 0.86 -0.48 0.67; O -1.15 0.33 -0.32; In -1.20 -1.04 1.39; In 1.72 1.67 0.20; In -0.48 0.14 -2.36; O 0.77 1.66 -1.68; O 0.15 2.19 1.55; Ga 2.55 -1.21 0.26; In -1.37 2.50 0.08; O 2.15 -2.30 -1.11; O 3.34 0.41 -0.17; O -1.22 -1.82 -2.60; O -0.47 -0.80 3.33", "imaginary_wavenumber_cm⁻¹": 874}, "end": {"hydrogen_is": "a hydroxyl", "hydrogen": [{"nearest_O_Å": 0.993, "next_O_Å": 1.63, "between_those_O_Å": 2.55, "nearest_O's_metals": "In at 2.22 Å (5 O), In at 2.25 Å (5 O), In at 2.31 Å (5 O)", "Bader_charge_e": 0.57}]}, "end_over_the_start_eV": {"r²SCAN": 0.86, "HSE06": 0.89, "DD-PBE0": 0.91, "HISS": 0.97, "HSE06, relaxed": 0.89}, "barrier_eV": {"r²SCAN": 1.04, "HSE06": 1.09, "DD-PBE0": 1.13, "HISS": 1.21, "HSE06, relaxed": 1.1}, "barrier's_range_across_methods": {"eV": 0.17, "percent_of_their_mean": 16}, "zero-point_change_eV": -0.14, "rates": {"100 °C": {"prefactor_THz": 630.0, "log10_of_the_rate_per_second": {"r²SCAN": 0.8, "HSE06": 0.0, "DD-PBE0": -0.4, "HISS": -1.5, "HSE06, relaxed": 0.0}, "range_in_decades": 2.3, "H's_rate_over_D's": 3.2}, "250 °C": {"prefactor_THz": 220.0, "log10_of_the_rate_per_second": {"r²SCAN": 4.4, "HSE06": 3.8, "DD-PBE0": 3.5, "HISS": 2.7, "HSE06, relaxed": 3.8}, "range_in_decades": 1.7, "H's_rate_over_D's": 2.4}, "400 °C": {"prefactor_THz": 130.0, "log10_of_the_rate_per_second": {"r²SCAN": 6.4, "HSE06": 5.9, "DD-PBE0": 5.7, "HISS": 5.1, "HSE06, relaxed": 5.9}, "range_in_decades": 1.3, "H's_rate_over_D's": 2.0}}}]}, {"charge": "−1", "start": {"hydrogen_is": "H on metal", "hydrogen": [{"nearest_O_Å": 2.401, "its_metals": "Ga at 1.55 Å (3 O)", "Bader_charge_e": -0.4}]}, "search": "42 relaxations at neighbouring places, 16 NEBs and 20 saddles", "ionising": "It can give electrons to the conduction band, as it becomes a hydroxyl. In r²SCAN the lowest such way found has its top 1.66 eV over the start. That is only an upper bound, and has no rate, since the band lies well over its true edge at this k-point.", "hops": [{"hop": "H moves among the metals", "saddles_on_the_way": 2, "at_the_highest": "a rearrangement on the way", "H_moves_Å": [2.85], "film's_change": {"furthest_move": "O by 2.17 Å", "move_over_0.5_Å": "2 O, 1 In and 2 Mg", "bonds_broken": "3 In–O", "bonds_made": "1 In–O, 2 Ga–O and 3 Mg–O"}, "saddle": {"its_unstable_mode_moves_most": "H", "hydrogen": [{"nearest_O_Å": 2.31, "its_metals": "Ga at 1.66 Å (4 O), In at 2.23 Å (5 O)", "Bader_charge_e": -0.45}], "atoms_within_3.5_Å_of_the_moving_H_xyz": "H 0.00 0.00 0.00; Ga 0.68 -0.80 -1.29; In -0.20 1.80 -1.31; O 0.38 0.90 2.09; O -1.31 -0.50 -1.90; O 2.24 -1.19 -0.22; O 1.46 0.80 -1.95; O -2.24 -0.30 1.51; Mg -1.49 1.57 1.81; Mg 1.52 -2.10 1.32; In -2.90 -0.38 -0.48; O -1.72 2.51 -0.04; Mg 3.16 0.59 -0.04; O 0.81 3.28 -0.10; O -0.04 -3.31 0.76; O 0.90 -1.94 -2.66"}, "end": {"hydrogen_is": "H on metal", "hydrogen": [{"nearest_O_Å": 2.557, "its_metals": "In at 1.82 Å (5 O), In at 2.07 Å (5 O)", "Bader_charge_e": -0.46}]}, "end_over_the_start_eV": {"r²SCAN": -0.37, "HSE06": -0.33, "DD-PBE0": -0.28, "HISS": -0.17, "HSE06, relaxed": -0.33}, "barrier_eV": {"r²SCAN": 0.88, "HSE06": 0.94, "DD-PBE0": 1.0, "HISS": 1.15, "HSE06, relaxed": 0.94}, "barrier's_range_across_methods": {"eV": 0.27, "percent_of_their_mean": 28}, "notes": ["It has no rates, as the start or the saddle has another imaginary mode, or the saddle none."]}, {"hop": "from H on metal to a hydroxyl", "saddles_on_the_way": 2, "H_moves_Å": [3.24], "film's_change": {"furthest_move": "O by 1.40 Å", "move_over_0.5_Å": "4 O, 2 Mg and 2 In", "bonds_broken": "3 In–O, 1 Ga–O and 1 Mg–O", "bonds_made": "2 In–O, 2 Ga–O and 4 Mg–O"}, "saddle": {"its_unstable_mode_moves_most": "H", "hydrogen": [{"nearest_O_Å": 1.476, "its_metals": "Ga at 1.56 Å (3 O), Mg at 2.18 Å (4 O)", "Bader_charge_e": -0.07}], "atoms_within_3.5_Å_of_the_moving_H_xyz": "H 0.00 0.00 0.00; O 1.24 0.33 0.73; Ga -1.02 0.65 -0.98; Mg 0.31 -0.68 2.05; O -0.06 2.28 -1.37; O -1.44 -1.80 1.39; O -1.42 -0.37 -2.48; Mg 1.83 2.16 0.74; Mg 2.88 -0.47 0.25; O 0.53 -2.92 -0.54; O -2.63 1.56 -1.01; In -0.51 -2.32 -2.22", "imaginary_wavenumber_cm⁻¹": 754}, "end": {"hydrogen_is": "a hydroxyl", "hydrogen": [{"nearest_O_Å": 0.973, "next_O_Å": 2.13, "between_those_O_Å": 3.0, "nearest_O's_metals": "Mg at 2.02 Å (4 O), Mg at 2.05 Å (5 O), Mg at 2.09 Å (5 O)", "Bader_charge_e": 0.59}], "trapped_electrons": {"of_the_highest_filled_level": "Ga with 3 O has 29% (and gains 0.81 e)"}}, "end_over_the_start_eV": {"r²SCAN": 1.55, "HSE06": 1.76, "DD-PBE0": 1.98, "HISS": 2.42, "HSE06, relaxed": 1.73}, "barrier_eV": {"r²SCAN": 2.4, "HSE06": 2.48, "DD-PBE0": 2.57, "HISS": 2.79, "HSE06, relaxed": 2.48}, "barrier's_range_across_methods": {"eV": 0.4, "percent_of_their_mean": 16}, "zero-point_change_eV": -0.08, "rates": {"100 °C": {"prefactor_THz": 1000.0, "log10_of_the_rate_per_second": {"HSE06": -18.4, "DD-PBE0": -19.6, "HISS": -22.7, "HSE06, relaxed": -18.4}, "range_in_decades": 4.3, "H's_rate_over_D's": 2.1}, "250 °C": {"prefactor_THz": 600.0, "log10_of_the_rate_per_second": {"HSE06": -9.1, "DD-PBE0": -9.9, "HISS": -12.1, "HSE06, relaxed": -9.1}, "range_in_decades": 3.1, "H's_rate_over_D's": 1.7}, "400 °C": {"prefactor_THz": 470.0, "log10_of_the_rate_per_second": {"HSE06": -3.9, "DD-PBE0": -4.5, "HISS": -6.2, "HSE06, relaxed": -3.9}, "range_in_decades": 2.4, "H's_rate_over_D's": 1.6}}, "notes": ["At the saddle, in r²SCAN, the highest filled level lies over the conduction edge or within 0.3 eV of it, so in a larger cell the band may take its electrons.", "At the end, in r²SCAN, HSE06, HISS and relaxed HSE06, the highest filled level lies over the conduction edge or within 0.3 eV of it, so in a larger cell the band may take its electrons."]}]}], "note_on_the_runs": "A run of rough relaxations has up to four, with the time of all and the steps of the longest.", "run_times": ["rough r²SCAN relaxations of a search, in our DFT code, 16 runs (155 atoms): 231 to 2,196 s each on 4 vCPUs (AMD EPYC, Intel Xeon).", "rough r²SCAN bands, with their saddles and descents, in our DFT code, 48 runs (155 atoms): 165 to 4,502 s each on 4 vCPUs (AMD EPYC, Intel Xeon).", "r²SCAN saddle search and single point, in our DFT code, 6 runs (155 atoms): 182 to 743 s each on 8 vCPUs (AMD EPYC, Intel Xeon).", "single points in HSE06, DD-PBE0, HISS, with the search for lower states, in our DFT code, 10 runs (155 atoms): 38 to 101 s each on one H100.", "HSE06 saddle search and single point, in our DFT code, 5 runs (155 atoms): 28 to 36 s each on one H100.", "r²SCAN relaxation and single point, in our DFT code, 5 runs (155 atoms): 174 to 653 s each on 8 vCPUs (AMD EPYC, Intel Xeon).", "HSE06 relaxation and single point, in our DFT code, 4 runs (155 atoms): 22 to 28 s each on one H100.", "the whole cell's rough r²SCAN force constants, by finite differences, in our DFT code, 7 runs (155 atoms): 150 to 203 s each on one H100.", "HSE06 relaxation and single point, in our DFT code (155 atoms): 879 s on 16 vCPUs (Intel Xeon)."]}